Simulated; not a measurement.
{"formula": "CdBiSb", "space_group": "P-1", "property": "orbital make-up of the electronic states", "method": {"name": "r²SCAN+rVV10, with Löwdin's projections of the states", "program": "our DFT code", "known_error": "In our tests on 61 crystals, our DFT code and VASP agreed within 0.05 eV on a centre and 1 point on a share nine times in ten, but another choice of orbitals often changes a share by 10 to 60% of itself, and typically moves a centre by 0.1 eV, or by 0.3 for an early metal's d and 0.7 for a metal's p."}, "notes": ["Our DFT code projects the states on free atoms' orbitals, made orthogonal by Löwdin's method, and our own script averages over energy, so counts and shares are approximate.", "A shell's centre is the mean energy of the middle 80% of its filled states, over all its element's atoms, and its marks are the means around their 10% and 90% points. Its count includes its share of the bonds, so a formally empty shell has one too.", "In our tests against measurement (in arXiv:1505.05245 and arXiv:2007.11150), r²SCAN put the d states of Zn and Cd 1.6 to 3.2 eV too high.", "Energies are from the Fermi level, and states are counted down to −17 eV. A shell may have gaps between its marks, so its centre is a mean and needn't be a level. Weight in a distant band can pull a mark far out, and the centre too.", "Densities of states are of both spins, and are converged to about 5%, except beside narrow peaks and in dips. Those at the Fermi level are averaged over about 0.1 eV, so beside a steep edge they take in its tail.", "The rest of the states lies in shells that aren't named, such as most elements' outer s, or in no orbital, as between the atoms. Most metals' empty p shells aren't projected on, so their neighbours' counts and shares take in part of that weight.", "These states are calculated without spin–orbit coupling, which would split Bi 6p and Sb 5p."], "structure": {"cell": {"a": 4.649, "b": 6.075, "c": 6.693, "alpha": 84.67, "beta": 71.41, "gamma": 83.23}, "sites": [["Cd", "2i", 0.0987, 0.2524, 0.4218], ["Bi", "2i", 0.4938, 0.7162, 0.243], ["Sb", "2i", 0.2974, 0.7923, 0.8542]], "relaxed_in": "r²SCAN+rVV10", "starting_structure": "a calculated one from the Alexandria database"}, "values": {"filled_shells": {"Cd 4d": {"electrons_per_atom": 10.0, "centre_eV": -9.17, "lower_mark_eV": -9.6, "upper_mark_eV": -8.8}, "Bi 6s": {"electrons_per_atom": 1.9, "centre_eV": -10.97, "lower_mark_eV": -12.3, "upper_mark_eV": -5.7}, "Bi 6p": {"electrons_per_atom": 3.3, "centre_eV": -2.79, "lower_mark_eV": -7.0, "upper_mark_eV": -0.8}, "Sb 5s": {"electrons_per_atom": 1.8, "centre_eV": -8.96, "lower_mark_eV": -11.4, "upper_mark_eV": -4.3}, "Sb 5p": {"electrons_per_atom": 3.6, "centre_eV": -2.56, "lower_mark_eV": -6.5, "upper_mark_eV": -0.6}}, "states_at_the_fermi_level_per_eV_per_atom": 0.28, "mean_states_per_eV_per_atom_in_ranges_from_the_fermi_level": {"−1.5 to 0 eV": 0.5, "−0.3 to 0 eV": 0.36, "0 to 0.3 eV": 0.2, "0 to 1.5 eV": 0.4}, "shares_at_the_fermi_level_percent": {"Sb 5p": 51, "Bi 6p": 29, "Bi 6s": 4, "Sb 5s": 3, "Cd 4d": 1, "the rest": 13}, "states_at_the_fermi_level_per_eV_per_atom_of_its_element": {"Cd 4d": 0.006, "Bi 6s": 0.034, "Bi 6p": 0.24, "Sb 5s": 0.024, "Sb 5p": 0.43}}, "ground_state": {"method": "r²SCAN+rVV10", "program": "our DFT code", "energy_above_hull_meV_per_atom": 118, "magnetic_order": "none"}, "notes_on_the_results": {"notes": ["Within 1.5 eV of the Fermi level the density of states, per eV and atom and averaged over about 0.1 eV, is highest (0.61) at −1.40 eV. Within 1.5 eV of the Fermi level it is lowest (0.18) at +0.25 eV."]}, "run_times": {"this_property": ["Our DFT code, r²SCAN+rVV10 single point with density of states (6 atoms, 288 k-points, 1,815-point k-mesh for the density of states): 2.0 min on 16 vCPUs (Intel Xeon)."]}}